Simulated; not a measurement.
{"formula": "Ca2GdMoO6", "space_group": "P2_1/c", "property": "Bader charges", "method": {"name": "r²SCAN+U (U = 2.7 eV on Mo), with Bader's analysis of the density", "program": "our DFT code", "known_error": "In our tests on over 100 crystals, our DFT code's and VASP's mean charges of an element differed by 0.01 e in the median, and by about 0.3 e at most, in perchlorates, where our DFT code's match a calculation with all the electrons."}, "notes": ["Sites are numbered by element in the order of the structure's list, and are given only where an element's atoms differ by 0.05 e or more.", "A Bader charge is not an oxidation state: in a salt it's usually smaller, and in an alloy it also counts how the atoms share the space.", "Our own script averages the atoms' charges, and gives any maximum of the density on a bond between two like atoms of a non-metal or metalloid to those atoms.", "The remaining notes are on the crystal's structure and ground state.", "The gap in r²SCAN+U may be too narrow, but a U on Mo or W can also open a gap in a crystal that is really a metal.", "r²SCAN+U can choose the wrong magnetic order, or give one to a crystal that really has none."], "caution": "The crystal's structure or ground state is in some doubt; see the notes after the results.", "structure": {"cell": {"a": 5.57, "b": 5.835, "c": 9.766, "beta": 123.99}, "sites": [["Ca", "4e", 0.2609, 0.0569, 0.7489], ["Gd", "2a", 0, 0, 0], ["Mo", "2d", 0.5, 0, 0.5], ["O", "4e", 0.1517, 0.0546, 0.2679], ["O", "4e", 0.2687, 0.6732, 0.0516], ["O", "4e", 0.393, 0.2117, 0.0687]], "relaxed_in": "r²SCAN+U (U = 2.7 eV on Mo)", "starting_structure": "a guess, made by putting other elements into a known structure and scaling its cell"}, "values": {"mean_charges_e": {"Ca": 1.59, "Gd": 2.12, "Mo": 2.67, "O": -1.33}, "charges_of_unlike_sites_e": {"O1": -1.35, "O2": -1.3, "O3": -1.35}, "mean_basin_volumes_Å3": {"Ca": 11.9, "Gd": 14.2, "Mo": 9.3, "O": 14.0}}, "ground_state": {"method": "r²SCAN+U", "program": "our DFT code", "energy_above_hull_meV_per_atom": 42, "magnetic_order": "ferromagnetic", "kind_of_order_is_decided_in_this_method": false}, "notes_on_the_results": {"notes": ["The remaining notes are on the crystal's structure and ground state.", "The magnetic order is undecided, since the lowest states are too close to rank with confidence.", "The gap depends on the order: in r²SCAN+U and on the same k-points, another state, with opposed spins and no net moment, has a gap that is 0.47 eV wider."]}, "run_times": {"this_property": ["Our DFT code, r²SCAN+U single point with Bader charges (20 atoms, 160 k-points, spin-polarised): 1.9 min on 16 vCPUs (Intel Xeon)."]}}